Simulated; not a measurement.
{"formula": "BiSbO4", "space_group": "C2/c", "property": "lattice thermal conductivity", "of": {"temperature_K": 300}, "method": {"name": "the phonons' Boltzmann equation with three-phonon, four-phonon and isotope scattering, and wave-like tunnelling between branches, on forces from r²SCAN", "program": "The DFT code, phono3py 4.13 and FourPhonon 1.3, with our own scripts for the force constants", "known_error": "In our test of r²SCAN near 300 K on 44 crystals that are bonded in three dimensions, it lay typically 13% above single crystals' measured values and 50% above polycrystals', and one in ten was off by a factor of 2."}, "notes": ["The crystal is taken as perfectly ordered, and any mixing of its elements on one kind of site, as in a solid solution, would usually lower the conductivity, and greatly if their masses differ widely.", "The conductivity is a mean over directions, for the perfect lattice as it is at 0 K, whether or not that survives to this temperature.", "The force constants were fitted to the forces in 118 randomly displaced supercells, with Born charges found by perturbation theory with r²SCAN.", "The strongest bonds set the cubic forces' share, which says little of a loosely held atom.", "The carriers' medians are weighted by the heat that each mode carries, and that of the free path needn't be the product of the other two. These medians follow whichever modes still carry the heat, so more scattering can raise them.", "Branches are counted from the lowest at each wavevector.", "The phonons' mesh has 770 wavevectors, and a listed mode's share of the heat is that of all its equivalent wavevectors together. The modes nearest Γ also stand for the longer waves that the mesh misses, so their shares, and those of the lowest frequencies, depend on the mesh.", "Tunnelling between branches is in the conductivity, and is left out of the shares of the heat and of the medians.", "Wavevectors q are in the reciprocal axes of the conventional cell. After ≡ comes the shortest equivalent one.", "The vibrations are calculated without spin–orbit coupling, which can shift them with such heavy atoms.", "The remaining notes are on the crystal's structure and ground state.", "A crystal with this formula and space group has been made, but this one began from another, predicted structure, and needn't have the same arrangement of atoms.", "With spin–orbit coupling a gap in r²SCAN is usually too narrow, so it needn't be nearer the real one than the gap without."], "structure": {"cell": {"a": 7.124, "b": 11.054, "c": 5.034, "beta": 125.39}, "sites": [["Bi", "4e", 0, 0.1526, 0.25], ["Sb", "4e", 0, 0.5849, 0.25], ["O", "8f", 0.152, 0.2899, 0.6612], ["O", "8f", 0.2064, 0.462, 0.2172]], "relaxed_in": "r²SCAN", "starting_structure": "a calculated one from the Alexandria database"}, "values": {"conductivity_W_per_m_K": 4.6, "conductivity_by_axis_W_per_m_K": {"a": 5.5, "b": 3.8, "c": 6.0}, "principal_conductivities_W_per_m_K": [3.8, 4.0, 6.2], "isotopically_pure_conductivity_W_per_m_K": 4.7, "conductivity_in_100_nm_grains_W_per_m_K": 3.1, "conductivity_by_axis_within_one_100_nm_grain_W_per_m_K": {"a": 3.8, "b": 2.3, "c": 4.0}, "frequency_below_which_heat_is_carried_in_100_nm_grains_cm-1": {"50%": 72, "90%": 382}, "percent_of_heat_by_the_lowest_three_branches_in_100_nm_grains": 53, "lattice_thermal_diffusivity_mm2_per_s": 1.9, "isochoric_heat_capacity_MJ_per_m3_K": 2.4, "heat_carriers": {"median_free_path_nm": 40, "median_speed_km_per_s": 2.4, "median_lifetime_ps": 16, "percent_of_heat_capacity_that_carries_half_the_heat": 0.68}, "frequency_below_which_heat_is_carried_cm-1": {"50%": 49, "90%": 310}, "percent_of_heat_by_frequency_cm-1": {"0 to 50": 51, "50 to 100": 24, "100 to 150": 7, "150 to 200": 2, "200 to 250": 2, "250 to 300": 3, "300 to 350": 2, "350 to 400": 2, "400 to 450": 2, "over 450": 4}, "percent_of_heat_by_branch": {"1": 15, "2": 28, "3": 25, "4": 5, "5": 2, "6": 1, "7 to 36": 23}, "modes_that_carry_the_most_heat": [{"branch": 3, "at": "q = (0, 1/5, 0)", "equivalent_wavevectors": 2, "frequency_cm-1": 29, "speed_km_per_s": 4.7, "lifetime_ps": 71, "percent_of_heat": 3.8}, {"branch": 3, "at": "q = (1/7, 0, −1/11)", "equivalent_wavevectors": 2, "frequency_cm-1": 41, "speed_km_per_s": 5.5, "lifetime_ps": 40, "percent_of_heat": 3.5}, {"branch": 3, "at": "q = (1/7, 1/5, −1/11)", "equivalent_wavevectors": 4, "frequency_cm-1": 49, "speed_km_per_s": 5.0, "lifetime_ps": 23, "percent_of_heat": 2.7}, {"branch": 2, "at": "q = (0, 0, 1/11)", "equivalent_wavevectors": 2, "frequency_cm-1": 20, "speed_km_per_s": 2.7, "lifetime_ps": 120, "percent_of_heat": 2.6}, {"branch": 2, "at": "q = (0, 1/5, 1/11)", "equivalent_wavevectors": 4, "frequency_cm-1": 25, "speed_km_per_s": 2.5, "lifetime_ps": 73, "percent_of_heat": 2.2}, {"branch": 3, "at": "q = (0, 0, 1/11)", "equivalent_wavevectors": 2, "frequency_cm-1": 38, "speed_km_per_s": 5.0, "lifetime_ps": 29, "percent_of_heat": 2.1}, {"branch": 1, "at": "q = (0, 1/5, 1/11)", "equivalent_wavevectors": 4, "frequency_cm-1": 24, "speed_km_per_s": 2.5, "lifetime_ps": 67, "percent_of_heat": 1.9}, {"branch": 2, "at": "q = (1/7, 1/5, −1/11)", "equivalent_wavevectors": 4, "frequency_cm-1": 28, "speed_km_per_s": 2.8, "lifetime_ps": 50, "percent_of_heat": 1.8}], "heat_capacity_weighted_anharmonic_linewidth_percent_of_frequency": 1.9, "cubic_forces_at_classical_thermal_displacements_percent_of_harmonic": 14, "four_phonon_percent_of_heat_carrying_phonons_scattering": 6, "tunnelling_percent_of_conductivity": 6}, "ground_state": {"method": "r²SCAN", "program": "dft", "energy_above_hull_meV_per_atom": 61, "magnetic_order": "none"}, "notes_on_the_results": {"notes": ["The direction of the lowest principal value lies along b.", "The conductivity would be 6% higher without four-phonon scattering, and unchanged in the relaxation-time approximation.", "Our own correction for the longest sound waves, which phono3py's mesh samples poorly, gives 14% of the conductivity.", "The grains' walls are taken to scatter every phonon. The conductivity in grains includes 0.29 W/(m K) of tunnelling, which was calculated again with the walls' scattering added to the modes' widths. The values by axis within one grain include tunnelling.", "Tunnelling isn't calculated again for the mean values without four-phonon scattering and with one isotope of each element, but is held at 0.29 W/(m K).", "By the fitted force constants, the lowest optical mode at Γ is 77 cm⁻¹, moving the atoms mostly along c, with 95% of its kinetic energy on Bi; and the lowest mode of the waves that double the cell, at the zone-boundary point q = (1, 0, 0) ≡ (0, 1, 0), is 40 cm⁻¹, with 94% of its kinetic energy on Bi. Under 40 cm⁻¹ the fit can be off by tens of cm⁻¹, and can hide a weak instability. A mode can be low because its atoms are heavy, so these shares needn't show which atom is held most loosely.", "A separate calculation of its harmonic spectrum, by frozen waves, found no imaginary mode at its own wavevectors.", "The remaining notes are on the crystal's structure and ground state.", "The crystal lies 61 meV per atom above another structure of this formula, a measured one (COD 1558107) in space group C2/c too but with its atoms arranged differently.", "Without spin–orbit coupling, a wide gap in r²SCAN of an oxide of Bi is typically within about 10% of the measured edge of absorption."]}, "run_times": {"this_property": ["Drawing of randomly displaced supercells: 1 s on 4 vCPUs (AMD EPYC).", "r²SCAN single point, 28 runs: from 7 s to 31 s (both of those: 60 atoms, 6 k-points) on 16 vCPUs, summing to 7.8 min.", "r²SCAN single point, 94 runs: from 11 s (48 atoms, 3 k-points) to 68 s (48 atoms, 2×2×2 k-mesh) on 4 vCPUs (Intel Xeon), summing to 49 min.", "r²SCAN DFPT permittivity and Born charges with their ground state (12 atoms, 90 k-points, further k-points of its own for the field's response): 19 s on 16 vCPUs (Intel Xeon).", "phono3py and FourPhonon, phonon Boltzmann transport with three-phonon scattering and randomly sampled four-phonon processes, after a fit of force constants to given forces (12 atoms, 770 three-phonon q-points): 4.6 min on 16 vCPUs (Intel Xeon).", "Together these used 6.6 vCPU-hours."]}}